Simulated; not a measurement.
{"formula": "BiInSe2", "space_group": "R-3m", "property": "optical response and colour of a metal", "method": {"name": "r²SCAN+rVV10", "program": "dft", "known_error": "In our tests on 21 metals, its reflectance near 633 nm missed the measured one by 4 percentage points in the median, but by 19 to 28 in copper, TiN and AuAl₂, and in an earlier test by 38 in VN."}, "notes": ["The spectrum is that of independent particles, without local fields or spin–orbit coupling. The free electrons' damping isn't calculated, but taken as 0.1 eV. The transitions between bands are smeared by 0.1 eV, and their lifetimes, which would smooth peaks and dips, are left out.", "A reflectance is a flat surface's at normal incidence, and the colour is that of its mirror reflection in daylight. They and ε are means over polarisations. The film is free-standing and has that mean ε, and the sunlight is AM1.5G. The sphere is far smaller than the wavelength, and a value for a range is a mean over photon energy. The dip is the lowest clear local minimum from 390 to 750 nm, and its place is only rough.", "The remaining notes are on the crystal's structure and ground state.", "The ground state's two gaps alone don't show whether spin–orbit coupling has inverted the bands."], "caution": "Some of these results are doubtful; see the notes after them.", "structure": {"cell": {"a": 4.256, "c": 21.459}, "sites": [["Bi", "3a", 0, 0, 0], ["In", "3b", 0, 0, 0.5], ["Se", "6c", 0, 0, 0.2549]], "relaxed_in": "r²SCAN+rVV10", "starting_structure": "a calculated one from the Alexandria database"}, "values": {"unscreened_plasma_energy_of_free_electrons_eV": null, "polarisation_of_plasmon_and_onset": "none, as they are those of the mean ε", "lowest_plasmon_eV": null, "interband_onset_eV": null, "reflectance_percent": {"450 nm": 51, "550 nm": 69, "633 nm": 67, "650 nm": 66}, "permittivity_at_633_nm": {"ε1": -2.9, "ε2": 47}, "dip_in_reflectance": {"wavelength_nm": 450, "reflectance_percent": 51}, "interband_ε2": {"0.5 eV": 20, "0.75 eV": 20, "1 eV": 25, "1.25 eV": 30, "1.5 eV": 41, "2 eV": 45, "3 eV": 20, "5 eV": 3.6}, "plasmonic_quality_−ε1/ε2_at_633_nm": 0.06, "colour_CIELAB": {"L*": 85, "a*": -3, "b*": 13, "C*": 13}, "sunlight_absorbed_by_an_opaque_piece_percent": 40, "daylight_through_a_10_nm_film_percent": 15, "width_of_hyperbolic_range_eV": 0.0, "absorption_of_a_small_sphere_in_water_um2_per_um3": {"400 to 700 nm": 12, "700 to 1350 nm": 2.1}, "mean_interband_ε2_from_800_to_2500_nm": 27}, "ground_state": {"method": "r²SCAN+rVV10", "program": "dft", "energy_above_hull_meV_per_atom": 90, "magnetic_order": "none"}, "notes_on_the_results": {"notes": ["In this method it is a semimetal, whose few free carriers depend on how the Fermi level is smeared. Their plasma energy comes out about 0.9 eV (0.9 across c and 0.8 along c), which is too rough to count as a value, and the plasmon gets none either.", "Up to 8 eV, the mean ε₂ of the transitions between bands has local peaks of 48 at 1.8 eV, 21 at 3.1 eV and 4.9 at 7.8 eV. It is already over 1 at 0.3 eV, the lowest energy that is looked at, so no onset is given.", "Between 0.5 and 5 eV, a small sphere of it in water absorbs with its most prominent peak at 2.67 eV, where its cross-section for each volume is 18 μm² per μm³ and ε is −3.7 + 13i for the polarisation that absorbs most. By 5 eV that cross-section has risen further, to 134. The sphere's plasmon needs ε₁ near −3.5 and a small ε₂.", "From 6.95 eV to 7.50 eV, ε₁ is negative for one polarisation and positive for another, and that is the widest of several such stretches. But to count as hyperbolic it has to be larger in size than ε₂ in both, and no such range is 0.05 eV wide. Within that stretch it comes nearest at 7.43 eV, where ε is 0.26 + 3.3i across c and −0.28 + 3.1i along c.", "The remaining notes are on the crystal's structure and ground state.", "The ground state's bands, in r²SCAN+rVV10, touch or overlap only slightly, and that functional can close a real gap."]}, "run_times": {"this_property": ["r²SCAN+rVV10 single point with independent-particle optics (4 atoms, 256 k-points, 62 bands, k·p interpolation between the k-points): 28 s on 4 vCPUs (AMD EPYC)."]}}